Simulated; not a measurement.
{"formula": "La3Pt8In", "space_group": "R3m", "property": "electric field gradients and quadrupole couplings", "method": {"name": "r²SCAN", "program": "dft", "known_error": "These runs use's own PAW data, which differ from the ground state's."}, "notes": ["The gradients are for atoms at rest. Vzz is the tensor's principal value of largest size. A coupling is the size of eQVzz/h, for the isotope's tabulated quadrupole moment Q (Stone, IAEA, INDC(NDS)-0833, 2021). A site's number counts its element's sites in the structure's order.", "Spin–orbit coupling is left out, which can move the gradients at and beside Pt and In. In our tests it moved some heavy elements' by next to nothing, and Bi's in Bi₂Se₃ by over half.", "At La1, La2, La3 and In, a coarser mesh of k-points may change the gradient by up to a quarter, or by 0.04 × 10²¹ V/m² where it is small."], "values": {"sites": {"La1": {"Vzz_1e21_V_per_m2": 5.5, "asymmetry": 0.0, "isotope": "139La", "quadrupole_coupling_size_MHz": 27.4, "highest_NQR_line_MHz": 5.87}, "La2": {"Vzz_1e21_V_per_m2": 0.76, "asymmetry": 0.0, "isotope": "139La", "quadrupole_coupling_size_MHz": 3.8, "highest_NQR_line_MHz": 0.813}, "La3": {"Vzz_1e21_V_per_m2": -0.04, "asymmetry": 0.0, "isotope": "139La", "quadrupole_coupling_size_MHz": 0.223, "highest_NQR_line_MHz": 0.048}, "Pt1": {"Vzz_1e21_V_per_m2": -24.3, "asymmetry": 0.0, "Vzz_axis": "along c"}, "Pt2": {"Vzz_1e21_V_per_m2": -26.9, "asymmetry": 0.0, "Vzz_axis": "along c"}, "Pt3": {"Vzz_1e21_V_per_m2": -25.7, "asymmetry": 0.25, "Vzz_axis": "at 35° to its shortest bond (to Pt)"}, "Pt4": {"Vzz_1e21_V_per_m2": -28.4, "asymmetry": 0.11, "Vzz_axis": "at 36° to its shortest bond (to Pt)"}, "In": {"Vzz_1e21_V_per_m2": -3.81, "asymmetry": 0.0, "isotope": "115In", "quadrupole_coupling_size_MHz": 71.2, "highest_NQR_line_MHz": 11.9}}}, "structure": {"cell": {"a": 5.508, "c": 26.821}, "sites": [["La", "3a", 0, 0, 0], ["La", "3a", 0, 0, 0.1283], ["La", "3a", 0, 0, 0.5136], ["Pt", "3a", 0, 0, 0.3164], ["Pt", "3a", 0, 0, 0.8169], ["Pt", "9b", 0.1661, 0.8339, 0.4006], ["Pt", "9b", 0.1678, 0.8322, 0.9002], ["In", "3a", 0, 0, 0.6399]], "relaxed_in": "r²SCAN", "starting_structure": "a calculated one from the Alexandria database"}, "ground_state": {"method": "r²SCAN", "program": "dft", "energy_above_hull_meV_per_atom": 14, "magnetic_order": "none"}, "notes_on_the_results": {"notes": ["By Löwdin's projections in the DFT code, Pt2's d orbitals hold 8.96 electrons, and dxy + dx²−y² − (dxz + dyz)/2 − dz² is +0.10, with z along the axis of Vzz; Pt3's d orbitals hold 8.97 electrons, and dxy + dx²−y² − (dxz + dyz)/2 − dz² is +0.09, with z along the axis of Vzz; Pt4's d orbitals hold 8.96 electrons, and dxy + dx²−y² − (dxz + dyz)/2 − dz² is +0.10, with z along the axis of Vzz. These counts move charge from anions to cations, so they compare only between sites with like neighbours, and to about 0.03 electron. A positive imbalance makes Vzz more positive, but uneven p orbitals, which aren't counted, often outweigh it.", "The gradient at Pt1, Pt2, Pt3 and Pt4 is what is left of large parts that cancel.", "We haven't compared a gradient at Pt1, Pt2, Pt3 and Pt4 with measurement, so the known error doesn't cover it."]}, "run_times": {"this_property": ["r²SCAN single point with electric field gradients (12 atoms, 864 k-points): 84 s on 4 vCPUs (Intel Xeon).", "r²SCAN single point with electric field gradients on a coarser k-mesh as a check (12 atoms, 500 k-points): 66 s on 4 vCPUs (Intel Xeon).", "r²SCAN single point (12 atoms, 500 k-points): 73 s on 4 vCPUs (AMD EPYC).", "Together these used 15 vCPU-minutes."]}}